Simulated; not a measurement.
{"formula": "S2I2O11", "space_group": "P2_1/c", "property": "point defect", "of": {"defect": "F on O's site", "site": ["O", "4e", 0.0781, 0.6669, 0.6832]}, "method": {"name": "HSE06 supercell at one k-point, with the atoms held where r²SCAN+rVV10 left them after a search in PBEsol, and corrected for its size", "program": "VASP 6.6.1, with our DFT code for the band gap and the permittivities, and pydefect 0.10.1 for the correction"}, "notes": ["Only the nearest neighbours are listed, so longer bonds may be left out.", "The remaining notes are on the crystal's structure and ground state.", "The gap in r²SCAN+rVV10 is typically 20 to 30% too narrow, by our tests."], "caution": "Some of these results are doubtful; see the notes after them.", "values": {"host_band_gap_eV": 4.33, "stable_charges": [1, -1], "transition_levels": [{"charges": "+1/-1", "above_valence_band_eV": 2.74, "below_conduction_band_eV": 1.59}]}, "structure": {"cell": {"a": 9.13, "b": 10.251, "c": 8.742, "beta": 94.48}, "sites": [["S", "4e", 0.1884, 0.1471, 0.2199], ["S", "4e", 0.3051, 0.0948, 0.7215], ["I", "4e", 0.111, 0.6686, 0.8827], ["I", "4e", 0.4187, 0.7149, 0.3822], ["O", "4e", 0.0781, 0.6669, 0.6832], ["O", "4e", 0.0838, 0.1984, 0.096], ["O", "4e", 0.1185, 0.0812, 0.3407], ["O", "4e", 0.1759, 0.027, 0.662], ["O", "4e", 0.2086, 0.6648, 0.4011], ["O", "4e", 0.2525, 0.2227, 0.8121], ["O", "4e", 0.3103, 0.0846, 0.1575], ["O", "4e", 0.3243, 0.6181, 0.8933], ["O", "4e", 0.3878, 0.1464, 0.5947], ["O", "4e", 0.3979, 0.0325, 0.8418], ["O", "4e", 0.4181, 0.7102, 0.1812]], "relaxed_in": "r²SCAN+rVV10", "starting_structure": "a calculated one from the Materials Project"}, "ground_state": {"method": "r²SCAN+rVV10", "program": "our DFT code", "energy_above_hull_meV_per_atom": 0, "magnetic_order": "none"}, "notes_on_the_results": {"notes": ["Charges from +1 to −1 were calculated, in a supercell of 120 atoms whose images lie 12.1 Å apart. There, at one mean-value k-point, away from Γ, VASP relaxed 13 defect structures with PBEsol, and then, with r²SCAN+rVV10, the best at each charge that the defect held. A relaxation stops, often at its first step in the second functional, once it is predicted to gain under 4 meV more in the first or 8 meV in the second, and that gain is counted. One that runs out of steps may have up to 50 meV left. The size correction (after Kumagai and Oba) uses a static permittivity of 4.0 to 19.0 by axis. Of three sites it is on the one that is lowest at a charge of +1, by 0.84 and 1.12 eV in PBEsol. Its other charges were started only there, and on another site its levels may differ. Of the eleven sites that O has, only three were calculated.", "VASP then ran HSE06 on three of the defect's structures and on the perfect cell, with the atoms held. Those are the states that were stable in r²SCAN or might become so, and the hybrid hasn't tested any other charge. The valence-band top is the perfect cell's highest level, moved by r²SCAN's step from its k-point to the true top, and the gap of 4.3 eV is HSE06's by our DFT code. These values leave out spin–orbit coupling, which narrows the ground state's gap by 0.06 eV.", "As the Fermi level rises through the gap, the defect's charge goes from +1 to −1. (+1/−1) lies 2.74 eV above the valence-band top and 1.59 eV below the conduction-band bottom. It takes more than one electron at once (negative U), and there the charge 0 lies 0.20 eV higher.", "Counting from the valence-band top, the study from r²SCAN+rVV10's energies, in the same gap, has (+1/−1) at 2.82 eV.", "At a charge of +1, it has 1 I at 1.86 Å, where O had 1 I at 1.75 Å, and lies 0.3 Å off the site. At a charge of −1, it has 1 I at 2.02 Å and 1 O at 2.45 Å, where O had 1 I at 1.75 Å (of which 1 I is now 2.80 Å away), and lies 1.4 Å off the site.", "HSE06 often makes so wide a gap too narrow, by a few tenths of an eV or, in the widest, by over 2 eV, so levels may lie further from one edge or both than is given, and one just inside the true gap may be missed."], "on_the_method": {"known_error": "Twenty donors' levels were 0.13 eV from measured ones on average, but the eight deeper than 0.1 eV were 0.3 off and the worst 1.2."}}, "run_times": {"this_property": ["Our DFT code, r²SCAN single point, 2 runs (60 atoms): 17 s (16 k-points) and 23 s (54 k-points) on 16 vCPUs (AMD EPYC).", "Our DFT code, r²SCAN single point with band energies (60 atoms, 16 k-points, bands at 60 k-points): 52 s on 16 vCPUs (AMD EPYC).", "Our DFT code, r²SCAN single point with band energies (60 atoms, 16 k-points, bands at 15 k-points): 1.8 min on 4 vCPUs (Intel Xeon Platinum 8259CL).", "Our DFT code, HSE06 single point with band energies (60 atoms, 8 k-points, bands at 2 k-points): 4.2 min on 32 vCPUs (Intel Xeon).", "Our DFT code, r²SCAN single point with band energies (60 atoms, 36 k-points, bands at 4 k-points): 46 s on 16 vCPUs (Intel Xeon).", "Our DFT code, r²SCAN DFPT Γ-point phonons, permittivity and Born charges with their ground state (60 atoms, 16 k-points, further k-points of its own for the field's response): 11 s on one H100 GPU.", "pydefect, finite-size charge corrections, 14 runs: 2 to 4 s each on 4 vCPUs, summing to 44 s.", "Its runs, timed or not, include those on the perfect crystal, and the semilocal search for the defect's structures."]}}